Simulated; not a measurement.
{"formula": "Ba2Rh2Zn3", "space_group": "C2/m", "property": "plasma frequency and Fermi velocity", "method": {"name": "r²SCAN", "program": "The DFT code and BoltzTraP2 26.3.1", "known_error": "In our tests on 28 metals, its plasma frequencies missed the measured ones by 13% in the median and were mostly too high, most of all in the magnets Fe and FeSn, at 1.7 and 2.6 times the measured."}, "notes": ["BoltzTraP2 interpolated the bands from 2570 irreducible k-points. The sums over the Fermi surface are at 300 K, without spin–orbit coupling. The plasma frequency is Drude's, unscreened. All electrons are taken to have one mean free path λ, which isn't calculated. Correlations that make electrons heavier are left out."], "structure": {"cell": {"a": 11.413, "b": 4.223, "c": 7.64, "beta": 120.43}, "sites": [["Ba", "4i", 0.3721, 0, 0.2361], ["Rh", "4i", 0.3721, 0, 0.8021], ["Zn", "2a", 0, 0, 0], ["Zn", "4i", 0.1716, 0, 0.4236]], "relaxed_in": "r²SCAN", "starting_structure": "a calculated one from the Alexandria database"}, "values": {"plasma_frequency_eV": 3.26, "rms_fermi_velocity_1e5_m_per_s": 4.25, "resistivity_times_mean_free_path_1e-16_ohm_m2": 21.1, "lowest_plasma_frequency_eV": 2.48, "highest_plasma_frequency_eV": 3.87, "resistivity_times_mean_free_path_along_best_axis_1e-16_ohm_m2": 16.4, "resistivity_times_mean_free_path_along_worst_axis_1e-16_ohm_m2": 31.8}, "ground_state": {"method": "r²SCAN", "program": "dft", "energy_above_hull_meV_per_atom": 30, "magnetic_order": "none"}, "notes_on_the_results": {"notes": ["The plasma frequency is 3.87 eV along b, 3.26 at 3° from the normal to the ab plane and 2.48 at 3° from a, with a root mean square of 3.26. On their own k-mesh, these sums have 0.51 states per eV and atom at the Fermi level.", "The resistivity times λ is 16.4 × 10⁻¹⁶ Ω m² along b, 20.1 at 2° from the normal to the ab plane and 31.8 at 2° from a, with a harmonic mean of 21.1."]}, "run_times": {"this_property": ["r²SCAN single point with band energies, 8 runs (7 atoms, 288 k-points): from 8 s (bands at 128 k-points) to 24 s (bands at 1,285 k-points) on 16 vCPUs (AMD EPYC), summing to 2.1 min.", "BoltzTraP2, band interpolation and Boltzmann transport, 4 runs (7 atoms, 4 bands): from 4 s (128 irreducible k-points) to 30 s (2,570 irreducible k-points) on 4 vCPUs (Intel Xeon), summing to 43 s.", "Together these used 36 vCPU-minutes."]}}